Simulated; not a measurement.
{"formula": "Ho2O2(SO4)", "space_group": "C2/c", "property": "refractive index and optical absorption", "method": {"name": "r²SCAN by independent particles, moved to HSE06's gap, without excitons, local fields, phonons or spin–orbit coupling", "program": "our DFT code"}, "notes": ["The 4f electrons of Ho are held in the core, so every transition from or to them is missing, and the real crystal can absorb light below these onsets.", "The onsets share the error of HSE06's gap. In our tests on 19 crystals other than halides to which it gave over 6 eV, HSE06 missed the measured gap, mostly an edge of absorption, by 0.65 eV on average, and was usually too narrow.", "The remaining notes are on the crystal's structure and ground state.", "Ho is calculated as trivalent, with its 4f electrons held in the core, so their moment and levels are left out. Its PAW file is pslibrary's, regenerated with an added f projector that was set by agreement with VASP.", "The gap in r²SCAN is usually too narrow, but the 4f levels that are left out, above all Pr's and Tb's, can really lie inside a wide gap, and make the real one narrower still."], "values": {"refractive_index_at_long_wavelengths": 1.85, "electronic_permittivity": 3.42, "refractive_index_at_589_nm": 1.87, "refractive_index_at_589_nm_by_polarisation": {"perpendicular to the bc plane": 1.83, "along c": 1.88, "along b": 1.89}, "birefringence_at_long_wavelengths": 0.052, "birefringence_at_589_nm": 0.055, "abbe_number": 63, "onset_of_direct_absorption_at_1_per_μm_eV": 7.24, "onset_above_band_gap_eV": 0.1, "onset_of_direct_absorption_at_10_per_μm_eV": 7.53, "direct_absorption_at_589_nm_per_μm": 0, "efficiency_of_an_ideal_solar_cell_0.5_μm_thick_by_direct_absorption_percent": 0.0}, "structure": {"cell": {"a": 13.266, "b": 4.13, "c": 7.959, "beta": 108.04}, "sites": [["Ho", "8f", 0.1718, 0.0098, 0.0847], ["S", "4e", 0, 0.4449, 0.25], ["O", "8f", 0.0003, 0.2313, 0.4007], ["O", "8f", 0.0957, 0.3537, 0.7989], ["O", "8f", 0.245, 0.4801, 0.6229]], "relaxed_in": "r²SCAN", "starting_structure": "a calculated one from the Open Quantum Materials Database"}, "ground_state": {"method": "r²SCAN", "program": "our DFT code", "energy_above_hull_meV_per_atom": 0, "magnetic_order_without_4f_moments": "none"}, "notes_on_the_results": {"notes": ["Every transition is moved up by 1.06 eV, which makes the least direct gap 7.22 eV, as in HSE06. The band gap in HSE06 is 7.14 eV, and without phonons nothing is absorbed between the two.", "The transition across r²SCAN's least direct gap, at Γ, is allowed: its Kane energy 2|p|²/m is 1.29 eV, as a mean over polarisations. Another strong transition lies only 0.08 eV higher, and isn't counted.", "Some polarisation reaches 1 per μm at 7.22 eV, and at 8.01 eV all of them do, a spread of 0.79 eV. The first polarisation lies along c and the last perpendicular to the bc plane, 87° apart.", "Up to 14 eV, the mean ε₂, smoothed, has peaks of 1.7 at 7.9 eV and 6.5 at 11.4 eV."], "on_the_method": {"known_error": "We have no test with 4f electrons held in the core, and in our tests on 54 other crystals with direct gaps over 1.2 eV, it missed the refractive index measured below the gap by 3% on average."}}, "run_times": {"this_property": ["Our DFT code, HSE06 single point with band energies (18 atoms, 30 k-points, bands at 7 k-points): 2.0 min on 16 vCPUs (AMD EPYC).", "Our DFT code, r²SCAN single point with independent-particle optics, 2 runs (18 atoms, 108 k-points): 23 s (1 k-point for the optics, 55 empty bands) and 9.0 min (71 empty bands) on 4 vCPUs (AMD EPYC).", "Together these used 70 vCPU-minutes."]}}